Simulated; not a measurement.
{"material": "amorphous Si₆₉N₁₆H₁₅ at 2.211 g/cm³", "nominal_atomic_percent": {"H": 15.0, "N": 16.0, "Si": 69.0}, "how_its_cells_were_made": "Learned potentials (NEPs) cooled 6 melts of about 110 atoms (starting temperature 2600 to 3100 K) at 6.2 to 22 K/ps, at the stated density. Of several coolings of each, the amorphous one of lowest energy was annealed by the learned potential PET-MAD. The amorphous ones were 6 from NEP89. VASP, in r²SCAN+rVV10 without spin, then relaxed each glass's atoms at 0 K. Springs hindered gas molecules from forming while it was hot, and where there is Si they also hinder any O from bonding to C or H. The density is an input. So fast a quench leaves far more dangling bonds than a real film has, and the composition may really crystallise or unmix.", "cell": "Number 6 of 6. One cell's values scatter about the glass's.", "atoms_in_the_cell": {"H": 17, "N": 17, "Si": 76}, "structure": {"method": "A learned potential's quench, last relaxed in r²SCAN+rVV10 by our DFT code.", "cubic_cell_side_angstrom": 12.153, "positions_angstrom": {"H": [[6.25, 1.18, 0.14], [2.09, 3.19, 8.9], [11.31, 5.63, 10.55], [10.19, 8.06, 10.8], [6.46, 6.88, 10.79], [0.52, 5.47, 0.06], [3.69, 8.01, 11.32], [3.04, 4.59, 10.78], [1.84, 9.17, 5.77], [1.43, 5.15, 8.41], [1.22, 8.85, 10.06], [9.96, 6.84, 8.57], [4.89, 10.13, 9.42], [9.46, 2.7, 10.68], [1.45, 7.49, 8.06], [11.74, 2.57, 9.34], [1.98, 9.76, 7.95]], "N": [[0.48, 2.38, 7.01], [4.28, 1.14, 10.51], [3.87, 8.95, 11.63], [2.56, 11.06, 10.15], [10.53, 4.39, 7.56], [10.52, 5.02, 10.34], [8.45, 6.86, 0.32], [4.57, 9.51, 2.27], [2.56, 0.78, 8.18], [3.85, 1.36, 1.08], [4.87, 11.12, 11.95], [9.54, 4.13, 0.75], [6.58, 8.9, 0.31], [9.78, 1.78, 7.84], [1.7, 1.43, 11.05], [2.19, 3.58, 0.82], [11.77, 3.02, 11.85]], "Si": [[7.75, 9.06, 8.23], [9.65, 0.0, 7.92], [8.14, 2.52, 7.65], [5.0, 3.98, 8.15], [4.11, 7.59, 4.89], [8.78, 2.26, 3.8], [11.29, 10.81, 9.05], [2.21, 6.24, 7.77], [3.67, 8.01, 2.54], [11.33, 8.16, 1.83], [2.3, 6.24, 5.45], [0.96, 0.83, 2.21], [7.79, 3.43, 5.53], [1.34, 8.71, 2.77], [4.03, 10.32, 10.63], [12.15, 1.62, 10.98], [4.48, 9.79, 5.8], [7.39, 4.65, 8.81], [10.84, 11.75, 11.2], [4.43, 6.42, 0.87], [4.25, 5.46, 10.83], [5.02, 9.6, 0.61], [6.1, 6.62, 5.51], [10.88, 3.02, 4.39], [4.02, 3.04, 6.25], [2.12, 2.35, 3.86], [9.66, 8.13, 0.06], [8.54, 2.9, 1.57], [0.43, 1.73, 5.36], [11.84, 4.51, 2.87], [10.24, 3.73, 11.42], [11.18, 2.79, 7.87], [10.9, 10.49, 5.13], [2.99, 11.83, 6.74], [4.36, 6.2, 8.65], [0.54, 4.13, 0.72], [1.01, 8.12, 5.08], [5.67, 4.35, 5.02], [4.97, 0.9, 6.18], [9.71, 6.85, 5.09], [7.89, 0.04, 3.5], [5.34, 2.25, 9.68], [8.72, 5.54, 1.39], [1.86, 11.05, 3.26], [8.09, 9.76, 0.56], [6.55, 6.82, 7.94], [2.75, 0.6, 9.91], [0.9, 11.59, 5.37], [8.48, 11.68, 11.39], [9.87, 4.62, 5.9], [2.1, 2.4, 7.65], [4.89, 0.65, 12.06], [2.28, 1.86, 0.56], [10.19, 8.81, 8.25], [6.74, 4.23, 1.15], [11.03, 12.01, 1.49], [3.16, 4.71, 1.83], [6.23, 4.08, 10.9], [10.58, 10.11, 2.85], [6.73, 7.19, 0.07], [1.83, 4.71, 3.74], [9.73, 5.3, 8.84], [8.26, 9.87, 2.92], [1.39, 10.11, 9.28], [5.14, 3.93, 2.76], [10.38, 6.32, 2.93], [6.48, 0.93, 8.1], [8.78, 0.67, 1.26], [4.24, 1.81, 2.76], [7.74, 8.09, 4.6], [4.22, 10.65, 3.57], [8.81, 11.43, 5.8], [5.59, 0.34, 3.93], [7.75, 11.35, 9.14], [11.08, 8.4, 6.08], [7.07, 9.78, 6.13]]}}, "density": {"method": "It's an input.", "g_per_cm3": 2.21}, "pressure": {"method": "The static pressure at that density, in r²SCAN+rVV10 by our DFT code.", "known_error": "It was within 1.5 GPa of VASP's in 19 films. It depends on the quench, and isn't a prediction of a deposited film's stress.", "gpa": -1.0}, "thermal_conductivity": {"method": "Calculated by the harmonic theory of Allen and Feldman, in r²SCAN+rVV10 without spin, by our plane-wave PAW DFT code. That relaxed the cell's atoms again at its volume, to 0.003 eV/Å, and found its force constants by perturbation theory, at 500 eV and the k-point (¼, ¼, ¼). They were interpolated to 4×4×4 wavevectors. The long-ranged forces of the Born charges are left out in this cell, where the filled and empty levels at that k-point, which may be a defect's, lie within 0.5 eV, and the levels there are smeared by 0.05 eV. A mode's diffusivity sums its couplings to the others by the heat flux, and we gave that sum's delta function a Gaussian's standard deviation of 1.2 meV, which is four spacings of the lower half of the modes. The modes have Bose–Einstein statistics, and the structure is frozen at every temperature. Anharmonicity, the long free paths of sound waves, any electrons' heat and a film's interfaces are left out.", "known_error": "It failed its check, and can read far too low. For 17 films of silicon nitride, silicon and carbon at room temperature, it gave a median 0.7 of the measured value, and 0.4 to 1.0 for eight in ten. It told them apart no better than one constant does. Hydrogenated silicon came out at a third of the measured value, and a bulk diamond-like carbon at under a tenth. Three carbon films read 0.8 to 1.5 at room temperature, and 0.4 to 0.9 at 100 K.", "cautions": ["Some of these results are doubtful; see the notes after them."], "at_300_k_w_per_m_k": 0.637, "along_x_y_and_z_at_300_k_w_per_m_k": [0.673, 0.624, 0.614], "by_temperature_w_per_m_k": {"100 K": 0.375, "150 K": 0.497, "200 K": 0.568, "250 K": 0.61, "300 K": 0.637, "400 K": 0.668, "500 K": 0.683, "600 K": 0.692}, "notes_on_the_results": {"cautions": ["In this cell, halving or doubling the Gaussian changes the value at 100 K by 12%."]}}, "run_times": ["r²SCAN+rVV10 relaxation, perturbation theory and Allen–Feldman sums in our DFT code (110 atoms): 1,618 s on 16 vCPUs (AMD EPYC)."]}